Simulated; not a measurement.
{"formula": "CaAu2In", "space_group": "P6_3/mmc", "property": "plasma frequency and Fermi velocity", "method": {"name": "r²SCAN", "program": "The DFT code and BoltzTraP2 26.3.1", "known_error": "In our tests on 28 metals, its plasma frequencies missed the measured ones by 13% in the median and were mostly too high, most of all in the magnets Fe and FeSn, at 1.7 and 2.6 times the measured."}, "notes": ["BoltzTraP2 interpolated the bands from 640 irreducible k-points. The sums over the Fermi surface are at 300 K, without spin–orbit coupling. The plasma frequency is Drude's, unscreened. All electrons are taken to have one mean free path λ, which isn't calculated. Correlations that make electrons heavier are left out."], "caution": "The crystal's structure or ground state is in some doubt; see the notes after the results.", "structure": {"cell": {"a": 4.73, "c": 9.171}, "sites": [["Ca", "2c", "1/3", "2/3", 0.25], ["Au", "4f", "1/3", "2/3", 0.5905], ["In", "2a", 0, 0, 0]], "relaxed_in": "r²SCAN", "starting_structure": "a calculated one from the Open Quantum Materials Database"}, "values": {"plasma_frequency_eV": 5.63, "rms_fermi_velocity_1e5_m_per_s": 8.49, "resistivity_times_mean_free_path_1e-16_ohm_m2": 14.0, "lowest_plasma_frequency_eV": 4.46, "highest_plasma_frequency_eV": 6.13, "resistivity_times_mean_free_path_along_best_axis_1e-16_ohm_m2": 12.1, "resistivity_times_mean_free_path_along_worst_axis_1e-16_ohm_m2": 20.5}, "ground_state": {"method": "r²SCAN", "program": "dft", "energy_above_hull_meV_per_atom": 1, "magnetic_order": "none"}, "notes_on_the_results": {"notes": ["The plasma frequency is 6.13 eV in the ab plane and 4.46 along c, with a root mean square of 5.63. On their own k-mesh, these sums have 0.37 states per eV and atom at the Fermi level.", "The resistivity times λ is 12.1 × 10⁻¹⁶ Ω m² in the ab plane and 20.5 along c, with a harmonic mean of 14.0.", "The remaining notes are on the crystal's structure and ground state.", "Learned potentials relaxed some other structures of this formula and put them higher, and DFT didn't calculate them, so one may still be lower."]}, "run_times": {"this_property": ["r²SCAN single point with band energies, 2 runs (8 atoms, 405 k-points): 14 s (bands at 42 k-points) and 22 s (bands at 96 k-points) on 4 vCPUs (AMD EPYC).", "r²SCAN single point with band energies, 5 runs (8 atoms, 405 k-points): from 14 s (bands at 252 k-points) to 22 s (bands at 640 k-points) on 16 vCPUs (AMD EPYC), summing to 88 s.", "BoltzTraP2, band interpolation and Boltzmann transport, 4 runs (8 atoms): from 12 s (7 bands, 640 irreducible k-points) to 19 s (7 bands, 252 irreducible k-points) on 4 vCPUs (AMD EPYC), summing to 61 s.", "Together these used 30 vCPU-minutes."]}}